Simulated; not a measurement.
{"formula": "Fe3GeN", "space_group": "P-4m2", "property": "Bader charges", "method": {"name": "r²SCAN, with Bader's analysis of the density", "program": "our DFT code", "known_error": "In our tests on over 100 crystals, our DFT code's and VASP's mean charges of an element differed by 0.01 e in the median, and by about 0.3 e at most, in perchlorates, where our DFT code's match a calculation with all the electrons."}, "notes": ["Sites are numbered by element in the order of the structure's list, and are given only where an element's atoms differ by 0.05 e or more.", "A Bader charge is not an oxidation state: in a salt it's usually smaller, and in an alloy it also counts how the atoms share the space.", "Our own script averages the atoms' charges, and gives any maximum of the density on a bond between two like atoms of a non-metal or metalloid to those atoms.", "Electrons between the atoms, as in an electride, count as an atom's unless the density has a maximum there.", "The remaining notes are on the crystal's structure and ground state.", "r²SCAN can give a metal moments that are too large, or that the real one lacks, and can choose the wrong order."], "caution": "The crystal's structure or ground state is in some doubt; see the notes after the results.", "structure": {"cell": {"a": 3.812, "c": 3.954}, "sites": [["Fe", "1a", 0, 0, 0], ["Fe", "2g", 0, 0.5, 0.4106], ["Ge", "1b", 0.5, 0.5, 0], ["N", "1d", 0, 0, 0.5]], "relaxed_in": "r²SCAN", "starting_structure": "a calculated one from the Alexandria database"}, "values": {"mean_charges_e": {"Fe": 0.6, "Ge": -0.33, "N": -1.48}, "charges_of_unlike_sites_e": {"Fe1": 0.65, "Fe2": 0.58}, "mean_basin_volumes_Å3": {"Fe": 10.5, "Ge": 16.8, "N": 9.0}}, "ground_state": {"method": "r²SCAN", "program": "our DFT code", "energy_above_hull_meV_per_atom": 115, "magnetic_order": "antiferromagnetic", "kind_of_order_is_decided_in_this_method": false}, "notes_on_the_results": {"notes": ["The remaining notes are on the crystal's structure and ground state.", "The crystal's relaxation began in space group Pm-3m with 5 atoms in the primitive cell, and didn't keep that symmetry.", "The magnetic order is undecided, since the lowest states are too close to rank with confidence.", "Against the structure on which the magnetic orders were first compared, the lowest one's relaxation strains the crystal by up to 3.2% and shifts atoms by up to 0.34 Å."]}, "run_times": {"this_property": ["Our DFT code, r²SCAN single point with Bader charges (10 atoms, 810 k-points, spin-polarised): 2.9 min on 4 vCPUs (Intel Xeon)."]}}